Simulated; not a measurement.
{"formula": "Rb2KCuF6", "space_group": "Fm-3m", "property": "effective masses", "method": {"name": "r²SCAN without spin–orbit coupling or phonons, as the bare bands' conductivity masses, averaged over each edge's carriers at 300 K", "program": "The DFT code and BoltzTraP2 26.3.1"}, "notes": ["The distance to the next band is the least at one k-point, among the states within 0.1 eV of the edge.", "The masses are averaged over magnetic domains.", "Spin–orbit coupling splits a degenerate valence top, and in our tests on nine cubic crystals made the holes' density-of-states mass 1.8 times lighter.", "The moments are held in their order, which a real crystal may have lost at 300 K. Another order, even of nearly the same energy, can halve or double a heavy mass.", "Values are capped at 50 mₑ. A heavier mass is only rough, and the interpolation's noise can make it far too light.", "The remaining notes are on the crystal's structure and ground state.", "r²SCAN can choose the wrong magnetic order, or give one to a crystal that really has none."], "caution": "Some of these results are doubtful; see the notes after them.", "structure": {"cell": {"a": 8.754}, "sites": [["Rb", "8c", 0.25, 0.25, 0.25], ["K", "4a", 0, 0, 0], ["Cu", "4b", 0.5, 0.5, 0.5], ["F", "24e", 0.2841, 0, 0]], "relaxed_in": "r²SCAN", "starting_structure": "a calculated one from the Materials Project"}, "values": {"electron_mass_mₑ": "over 50", "electron_density_of_states_mass_mₑ": 31, "effective_density_of_conduction_states_at_300_K_per_cm3": 4.3e+21, "distance_to_the_next_conduction_band_of_its_spin_eV": 0.0, "hole_mass_mₑ": "over 50", "hole_density_of_states_mass_mₑ": 38, "effective_density_of_valence_states_at_300_K_per_cm3": 5.9e+21, "distance_to_the_next_valence_band_of_its_spin_eV": 0.0}, "ground_state": {"method": "r²SCAN", "program": "dft", "energy_above_hull_meV_per_atom": 0, "magnetic_order": "antiferromagnetic"}, "notes_on_the_results": {"notes": ["Electrons: 110 mₑ in all directions. Their density-of-states mass, with all bands and valleys, is 30.9 mₑ. At the edge's own wavevector, the next band of its spin lies 0.05 eV higher. Among the states within 0.1 eV of the edge, that vertical distance falls to zero.", "Holes: 100 mₑ in all directions. Their density-of-states mass, with all bands and valleys, is 38.1 mₑ. Two bands of one spin meet at the edge, to within 5 meV.", "The gap of these bands, 2.34 eV, is well under HSE06's, 4.39, but HSE06 can overstate the gaps of such compounds, so either may be the nearer.", "The magnetic cell is twice as large as the crystal's primitive cell. That folds the bands, so the next band can be the same one, brought from another wavevector.", "The remaining notes are on the crystal's structure and ground state.", "Without a U, the gap in r²SCAN of a compound with moments on an open d shell can be several times too narrow."], "on_the_method": {"known_error": "We have no test on magnets or on bands as narrow as its electrons' and holes', whose masses depend strongly on the functional, and whose real carriers often hop as small polarons."}}, "run_times": {"this_property": ["r²SCAN single point with band energies, 5 runs (20 atoms, 108 k-points, spin-polarised): from 12 s (bands at 1 k-point) to 37 s (bands at 320 k-points) on 16 vCPUs, summing to 1.9 min.", "BoltzTraP2, band interpolation and Boltzmann transport (20 atoms, 8 bands, 28 irreducible k-points): 3 s on 4 vCPUs (AMD EPYC).", "Together these used 30 vCPU-minutes."]}}